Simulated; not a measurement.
{"reaction": "TiF4(AsH3) → TiF4 + AsH3", "what": "Loss of AsH3 from (arsine)tetrafluorotitanium as a neutral molecule, in the gas", "ligands": {"AsH3": "arsine"}, "about": "Each species is calculated as one uncharged molecule in vacuum, in its lowest form found, whatever its form in a real solid, liquid or vapour. Molecules are chosen to fill series, and some have never been made.", "series": ["Loss of AsH3 from MF4(AsH3) as a neutral molecule, in the gas", "Loss of L from TiF4L as a neutral molecule, in the gas", "Loss of AsH3 from Ti(AsH3)Z4 as a neutral molecule, in the gas"], "method": {"program": "The DFT code, in Gaussian basis sets, with all electrons and scalar relativity (X2C).", "structures": "Shapes, conformers and spins were searched with the learned potential OrbMol-v2. The lowest few of each spin were then relaxed in PBE0-D3(BJ), which also gave the harmonic vibrations. That used x2c-TZVPPall on C and H, and the energies' basis on other atoms.", "energies": "Single points on those structures, each with a search for lower electronic states, in x2c-TZVPPall (quadruple zeta from K on) with added diffuse functions, and with no counterpoise correction. Open shells are unrestricted, and so is a singlet where that lowers it. Each species has the spin that is lowest in ωB97M-V, which is the main method. ωB97M(2) is a double hybrid.", "CCSD(T)": "On restricted Hartree–Fock orbitals, in x2c-TZVPPall, plus MP2's change on going to x2c-QZVPPall with added diffuse functions. Hf to Hg instead have cc-pwCVTZ-PP and cc-pwCVQZ-PP, with core potentials. The valence is correlated, with any shells just under it, and the rest is frozen. It isn't extrapolated to a complete basis.", "thermal_terms": "An ideal gas at 1 bar, of rigid rotors with PBE0-D3(BJ)'s unscaled harmonic vibrations. The entropy of modes under about 100 cm⁻¹ is damped by Grimme's formula. Only one conformer counts, so entropies and free energies of floppy molecules are rough. All the methods share these terms, and the spin–orbit shift.", "charges_and_bond_orders": "Intrinsic charges and spin populations come from the DFT code's own form of intrinsic atomic orbitals, and bond orders are Wiberg–Mayer indices in similar orbitals.", "spin_orbit_coupling": "Only degenerate radicals' first-order lowering is counted, from their PBE0 orbitals, or for a free atom from the DFT code's built-in PBE atom."}, "check_against_measurements": "This reaction counts as unchecked, as the check had too few cases like it. On 25 measured binding enthalpies of neutral ligands (mostly CO on transition metals, and amines and ethers on group 13), ωB97M-V is off by a mean of 13 kJ/mol (12%), and misses the marks that were set beforehand.", "check_of_the_search": "Of 139 random reactions that were searched again, with 2.5 times the effort and other random starts, 0 of 263 species and 2 of 32 saddles came out over 4 kJ/mol lower. The largest fall in a barrier was 41 kJ/mol (13%). The reaction enthalpies moved by a mean of 0.1 kJ/mol (0.04%). That leaves out 1 whose repeat hadn't ended.", "products_less_reactants": {"enthalpy_at_298_K_kJ_per_mol": {"ωB97M-V": 10.9, "PBE0-D3(BJ)": 12.5, "r²SCAN-D4": 11.8, "ωB97M(2)": 12.9, "CCSD(T)": 12.8}, "agreement": "The 5 values agree on its sign. They span 2 kJ/mol, or 18% of ωB97M-V's.", "its_parts_kJ_per_mol": {"ωB97M-V electronic energy": 16.7, "spin–orbit shift": 0.0, "PBE0-D3(BJ) zero-point energy": -4.4, "heating to 298 K": -1.4}, "PBE0-D3(BJ)_entropy_at_298_K_J_per_mol_K": 117, "ωB97M-V_Gibbs_energy_at_1_bar_kJ_per_mol": {"298 K": -24, "500 K": -50, "700 K": -77}, "D3(BJ)_dispersion's_part_of_PBE0's_value_kJ_per_mol": 7.6}, "the_broken_bond_in_PBE0-D3(BJ)": {"ligand": "AsH3", "distances_Å": {"Ti–As": 3.098}, "bond_order": 0.19, "relaxed_force_constant_N_per_m": 10, "ligand's_intrinsic_charge_e": 0.1, "ligand's_Bader_charge_e": 0.08, "electronic_energy_to_part_the_unrelaxed_fragments_kJ_per_mol": 33, "their_relaxation_afterwards_kJ_per_mol": {"the rest": -13, "the ligand": -2}}, "ceilings_on_the_rate": {"method": "A rough ceiling, as no path was searched: the equilibrium constant, times the rate at which the two products would rejoin if every collision of hard spheres 5 Å across did so, and at most kT/h. A barrier to rejoining, a change of spin or the need to line up makes the real rate lower, perhaps by powers of ten. It's the forward rate alone, in the high-pressure limit, so a small molecule at a reactor's pressure can be far slower, and a surface far faster. The rates aren't checked against measurements, and an error of 10 kJ/mol changes one 8-fold at 300 °C. The methods share their entropies, whose error can be tenfold too, and isn't in the spread.", "200 °C": "In every method it's at the cap that kT/h sets, 10^13.0 per s, so the energies don't limit it.", "300 °C": "In every method it's at the cap that kT/h sets, 10^13.1 per s, so the energies don't limit it.", "400 °C": "In every method it's at the cap that kT/h sets, 10^13.1 per s, so the energies don't limit it."}, "species": [{"species": "TiF4(AsH3)", "name": "(arsine)tetrafluorotitanium", "formula": "H3AsF4Ti", "spin": "singlet", "starts_relaxed": {"by the learned potential": 32, "by DFT, until clearly higher": 5}, "in_PBE0-D3(BJ)": {"bonds_to_the_centre": [{"ligand": "F", "count": 4, "distances_Å": {"Ti–F": 1.753}, "bond_order": 0.87, "relaxed_force_constant_N_per_m": 424, "ligand's_intrinsic_charge_e": -0.47}, {"ligand": "AsH3", "count": 1, "distances_Å": {"Ti–As": 3.098}, "bond_order": 0.19, "relaxed_force_constant_N_per_m": 10, "ligand's_intrinsic_charge_e": 0.1}], "angles_degrees": {"As–Ti–F": [77, 79, 179], "F–Ti–F": [102, 103, 115, 116]}, "centre's_charge_e": {"intrinsic": 1.74, "Bader": 2.47}, "dipole_moment_D": 2.89, "highest_filled_level_eV": -8.68, "orbital_gap_eV": 6.01, "zero_point_energy_kJ_per_mol": 86.7, "entropy_at_298_K_J_per_mol_K": 412, "strongest_harmonic_infrared_bands_[cm⁻¹,km/mol]": [[229, 91], [760, 400], [785, 453], [2243, 69], [2263, 102]], "atoms_Å": "Ti 0.000 0.000 0.000; F -0.808 -1.080 1.119; F -0.898 1.443 -0.433; F -0.012 -0.911 -1.486; F 1.715 0.234 0.285; As 0.055 1.668 2.610; H 0.833 1.250 3.833; H 0.622 3.065 2.564; H -1.189 2.055 3.369"}}, {"species": "TiF4", "name": "titanium tetrafluoride", "formula": "F4Ti", "spin": "singlet", "starts_relaxed": {"by the learned potential": 16, "by DFT, until clearly higher": 3}, "in_PBE0-D3(BJ)": {"bonds_to_the_centre": [{"ligand": "F", "count": 4, "distances_Å": {"Ti–F": 1.741}, "bond_order": 0.9, "relaxed_force_constant_N_per_m": 475, "ligand's_intrinsic_charge_e": -0.45}], "angles_degrees": {"F–Ti–F": [109]}, "centre's_charge_e": {"intrinsic": 1.79, "Bader": 2.48}, "dipole_moment_D": 0.0, "highest_filled_level_eV": -12.5, "orbital_gap_eV": 9.49, "zero_point_energy_kJ_per_mol": 25.0, "entropy_at_298_K_J_per_mol_K": 307, "strongest_harmonic_infrared_bands_[cm⁻¹,km/mol]": [[219, 54], [805, 778]], "atoms_Å": "Ti 0.000 0.000 0.000; F 1.258 -0.965 -0.717; F 0.548 1.645 0.156; F -0.392 -0.633 1.573; F -1.415 -0.046 -1.013"}}, {"species": "AsH3", "name": "arsine", "formula": "H3As", "smiles": "[AsH3]", "spin": "singlet"}], "run_times": ["search over shapes, conformers and spins, with the learned potential OrbMol-v2, 3 runs (4 to 9 atoms): 14 to 61 s each on 4 vCPUs (AMD EPYC).", "PBE0-D3(BJ) relaxations and vibrations, in the DFT code, 3 runs (4 to 9 atoms): 25 to 536 s each on 4 vCPUs (AMD EPYC).", "single points in four functionals, with PBE0's charges and bond orders, in the DFT code, 3 runs (4 to 9 atoms): 11 to 100 s each on 4 vCPUs (AMD EPYC).", "CCSD(T) in a triple-zeta basis, and MP2 in a quadruple-zeta one, in the DFT code (9 atoms): 87 s on 16 vCPUs (AMD EPYC).", "CCSD(T) in a triple-zeta basis, and MP2 in a quadruple-zeta one, in the DFT code (5 atoms): 19 s on 8 vCPUs (AMD EPYC).", "CCSD(T) in a triple-zeta basis, and MP2 in a quadruple-zeta one, in the DFT code (4 atoms): 5 s on 4 vCPUs (AMD EPYC).", "PBE0-D3(BJ) single points of the two unrelaxed fragments, in the DFT code (5 atoms): 11 s on 4 vCPUs (AMD EPYC)."]}